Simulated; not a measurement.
{"material": "amorphous Ga₀.₇Al₀.₃O₀.₉₁N₀.₃₉ on InAlAs₂", "family": "amorphous insulators on silicon, germanium and other cubic channels", "design": {"channel": "InAlAs2", "host": "Ga", "guest": "Al", "share": 0.3, "nitrogen": 0.3}, "what": "one periodic stack of amorphous Ga₀.₇Al₀.₃O₀.₉₁N₀.₃₉ and InAlAs₂(001), with two interfaces", "formula": "Al47Ga54In24As40N33O78", "method": "A stack is periodic, with two abrupt interfaces on InAlAs₂(001), and has no native oxide, interlayer, hydrogen or fixed charge. Both of the channel's faces end in Al and In. The insulator has just enough extra anions to take the electrons of the faces' cut bonds. The channel is an unstrained, ordered cell of eight atoms, and not a random alloy. The insulator was melted and quenched between the faces by the learned potential PET-MAD, with every mass set to 25 u, under restraints that keep the channel whole, its back bonds free of anions, the anions apart and the film unpolarised. Then r²SCAN relaxed it for up to about eight steps at one k-point, with the channel's inner planes held, and lined up the two sides by the potentials at their atoms. The insulator's edges are medians over 6 cells of the glass alone, which PET-MAD quenched and r²SCAN relaxed. They are from PBE0 with 1/ε∞ of exact exchange, in one snapshot of PET-MAD's zero-point and 300 K vibrations. The channel's edges are HSE06's at r²SCAN's lattice, with the valence edge raised as spin–orbit coupling raises r²SCAN's. The code is our DFT code, but for the channel's lattice and spin–orbit shift and the glass's ε∞, which are VASP's.", "check_against_measurements": {"summary": "This method failed its check, against internal photoemission from one group on 12 channels and photoemission from seven groups on silicon. Between channels, a change in the insulator's conduction edge over the channel's valence edge was 0.68 eV off (root mean square), where 0.5 was allowed and predicting no change gives 0.70. A change of insulator was 0.69 eV off for electrons, against 0.64, and 0.87 for holes, against 0.92. Without silica, both were about twice as far off as predicting no change. Against internal photoemission, the conduction edges of insulators other than silica lay 0.5 eV too low on silicon, on average, and 0.5 eV too high on germanium. Barriers for holes were 0.7 eV too high on average, and Al₂O₃'s and HfO₂'s on silicon 0.9 to 2.3 eV too high. Nine of the alloy channels weren't compared, SiGe among them. The channel's gap, which the barrier for electrons subtracts, is unchecked, as are the density, the permittivity and the bonds.", "properties": {}}, "caveats": ["The potential feels no long-range field, and it sets where the ions near the interface end up, and so the interface's dipole. Melting eight pairs again in r²SCAN moved their mean barriers by up to 0.7 eV, and the standard errors leave that out.", "A stack has a gap if r²SCAN gives it over 0.3 eV at its one k-point. The others are averaged in, and the mean is unsound if they are the majority.", "By our own rule, a cell is partly crystallised if its cations' strongest Bragg peak is over half a perfect crystal's. Glassy ones have 0.15 to 0.4 of it, and some lie between.", "The hybrid's gaps of these glasses can miss those of real films by about 2 eV either way. Silica's is 9.9 eV against a measured 8.9 (Afanas'ev and Stesmans, 2000)."], "this_stack": {"electron_barrier_ev": 0.029, "hole_barrier_ev": 2.641, "r2scan_gap_at_one_k_point_ev": 1.187}, "mean_of_all_stacks": {"electron_barrier_ev": 0.018, "hole_barrier_ev": 2.652, "percent_with_a_gap": 100.0}, "partly_crystallised": false, "strongest_bragg_peak_of_the_cations": 0.168, "mean_atom_of_the_channel_faces": {"bonds_to_insulator_anions": 2.25, "bonds_to_insulator_cations": 0.5, "bonds_along_the_face": 0.0, "share_with_under_four_bonds": 0.0}, "largest_force_left_ev_angstrom": 0.119, "quench_ps": 14.7, "structure_from_learned_potential": {"lattice_angstrom": [[11.771, 0.0, 0.0], [0.0, 11.771, 0.0], [0.0, 0.0, 32.89]], "sites_fractional": [["Al", 0.0455, 0.0327, 0.4551], ["In", 0.2323, 0.2817, 0.455], ["Al", 0.9869, 0.4736, 0.4463], ["In", 0.3099, 0.8054, 0.4391], ["Al", 0.5406, 0.0075, 0.4554], ["In", 0.7553, 0.2565, 0.4484], ["Al", 0.5506, 0.5511, 0.4407], ["In", 0.7751, 0.7624, 0.439], ["As", 0.1235, 0.3882, 0.4002], ["As", 0.4046, 0.1434, 0.407], ["As", 0.1236, 0.8859, 0.4046], ["As", 0.4026, 0.639, 0.3991], ["As", 0.6212, 0.3828, 0.4034], ["As", 0.8959, 0.1222, 0.4081], ["As", 0.6291, 0.8877, 0.4003], ["As", 0.908, 0.6255, 0.4017], ["Al", 0.0034, 0.2514, 0.3596], ["In", 0.2644, 0.0195, 0.3613], ["Al", 0.0149, 0.7589, 0.3581], ["In", 0.2616, 0.5121, 0.3569], ["Al", 0.5039, 0.2561, 0.3586], ["In", 0.7627, 0.0114, 0.3571], ["Al", 0.5133, 0.7625, 0.3551], ["In", 0.7593, 0.5067, 0.3579], ["As", 0.1142, 0.125, 0.3132], ["As", 0.3858, 0.375, 0.3132], ["As", 0.1142, 0.625, 0.3132], ["As", 0.3858, 0.875, 0.3132], ["As", 0.6142, 0.125, 0.3132], ["As", 0.8858, 0.375, 0.3132], ["As", 0.6142, 0.625, 0.3132], ["As", 0.8858, 0.875, 0.3132], ["Al", 0.0, 0.0, 0.2684], ["In", 0.25, 0.25, 0.2684], ["Al", 0.0, 0.5, 0.2684], ["In", 0.25, 0.75, 0.2684], ["Al", 0.5, 0.0, 0.2684], ["In", 0.75, 0.25, 0.2684], ["Al", 0.5, 0.5, 0.2684], ["In", 0.75, 0.75, 0.2684], ["As", 0.1142, 0.375, 0.2237], ["As", 0.3858, 0.125, 0.2237], ["As", 0.1142, 0.875, 0.2237], ["As", 0.3858, 0.625, 0.2237], ["As", 0.6142, 0.375, 0.2237], ["As", 0.8858, 0.125, 0.2237], ["As", 0.6142, 0.875, 0.2237], ["As", 0.8858, 0.625, 0.2237], ["Al", 0.0, 0.25, 0.1789], ["In", 0.25, 0.0, 0.1789], ["Al", 0.0, 0.75, 0.1789], ["In", 0.25, 0.5, 0.1789], ["Al", 0.5, 0.25, 0.1789], ["In", 0.75, 0.0, 0.1789], ["Al", 0.5, 0.75, 0.1789], ["In", 0.75, 0.5, 0.1789], ["As", 0.1142, 0.125, 0.1342], ["As", 0.3858, 0.375, 0.1342], ["As", 0.1142, 0.625, 0.1342], ["As", 0.3858, 0.875, 0.1342], ["As", 0.6142, 0.125, 0.1342], ["As", 0.8858, 0.375, 0.1342], ["As", 0.6142, 0.625, 0.1342], ["As", 0.8858, 0.875, 0.1342], ["Al", 0.9992, 0.9986, 0.0887], ["In", 0.2401, 0.2618, 0.0884], ["Al", 0.002, 0.4991, 0.0881], ["In", 0.2523, 0.7462, 0.0869], ["Al", 0.5046, 0.9963, 0.0905], ["In", 0.7503, 0.2491, 0.0882], ["Al", 0.5008, 0.4994, 0.0855], ["In", 0.7495, 0.7498, 0.0866], ["As", 0.1083, 0.382, 0.041], ["As", 0.3775, 0.1185, 0.0506], ["As", 0.0993, 0.8609, 0.0417], ["As", 0.3962, 0.6344, 0.0378], ["As", 0.6099, 0.3628, 0.0392], ["As", 0.898, 0.1333, 0.0452], ["As", 0.6279, 0.8922, 0.0436], ["As", 0.8824, 0.6171, 0.0405], ["Al", 0.9667, 0.2508, 0.9821], ["In", 0.2515, 0.9846, 0.0071], ["Al", 0.0003, 0.7252, 0.9902], ["In", 0.2349, 0.5239, 0.9975], ["Al", 0.4963, 0.2088, 0.9994], ["In", 0.7614, 0.0344, 0.9937], ["Al", 0.5001, 0.7957, 0.9964], ["In", 0.7695, 0.4659, 0.9961], ["N", 0.2043, 0.7432, 0.8148], ["Al", 0.7661, 0.8936, 0.7048], ["N", 0.3745, 0.6021, 0.8175], ["O", 0.3825, 0.8996, 0.8092], ["Ga", 0.4648, 0.2477, 0.5119], ["O", 0.1061, 0.1985, 0.9678], ["N", 0.9436, 0.0935, 0.6015], ["Al", 0.1206, 0.3489, 0.787], ["Ga", 0.3625, 0.2533, 0.8286], ["Ga", 0.9162, 0.498, 0.7838], ["Ga", 0.0378, 0.0249, 0.5607], ["O", 0.2005, 0.1254, 0.6682], ["Ga", 0.4623, 0.512, 0.8541], ["Al", 0.1557, 0.2498, 0.5588], ["O", 0.7921, 0.993, 0.7445], ["Al", 0.0935, 0.7332, 0.673], ["Al", 0.1761, 0.83, 0.6064], ["O", 0.2149, 0.3171, 0.8269], ["Ga", 0.328, 0.6322, 0.6134], ["Ga", 0.2435, 0.7009, 0.5199], ["O", 0.0643, 0.868, 0.5679], ["O", 0.9051, 0.6427, 0.8106], ["Ga", 0.5537, 0.0903, 0.6222], ["Ga", 0.477, 0.0323, 0.7153], ["O", 0.1266, 0.698, 0.7242], ["Al", 0.2908, 0.0113, 0.7926], ["O", 0.1095, 0.5214, 0.5865], ["N", 0.77, 0.4862, 0.6814], ["N", 0.7163, 0.8084, 0.7942], ["O", 0.9757, 0.114, 0.785], ["O", 0.7112, 0.7174, 0.6335], ["Al", 0.0107, 0.8328, 0.517], ["O", 0.4558, 0.9613, 0.5545], ["O", 0.2125, 0.7124, 0.6423], ["O", 0.3761, 0.0981, 0.8287], ["N", 0.5938, 0.198, 0.8952], ["Ga", 0.9357, 0.26, 0.6096], ["O", 0.9959, 0.9813, 0.5045], ["O", 0.9549, 0.2884, 0.8948], ["O", 0.2434, 0.5492, 0.5038], ["Ga", 0.0654, 0.483, 0.637], ["N", 0.0014, 0.0863, 0.6976], ["O", 0.8228, 0.2526, 0.7213], ["N", 0.5626, 0.6134, 0.7311], ["Ga", 0.2415, 0.2851, 0.9562], ["Al", 0.5638, 0.2373, 0.7664], ["O", 0.7905, 0.3368, 0.5995], ["Ga", 0.1027, 0.5405, 0.921], ["Ga", 0.3268, 0.4438, 0.6821], ["O", 0.4996, 0.5823, 0.9057], ["Ga", 0.8825, 0.6126, 0.5145], ["Ga", 0.4733, 0.7655, 0.6953], ["O", 0.0002, 0.2884, 0.5582], ["Ga", 0.2205, 0.792, 0.7577], ["Al", 0.4804, 0.9669, 0.8468], ["O", 0.5505, 0.1318, 0.6758], ["O", 0.9108, 0.3859, 0.9657], ["Ga", 0.6293, 0.5988, 0.5168], ["Ga", 0.3033, 0.0569, 0.4774], ["Ga", 0.908, 0.2857, 0.8402], ["O", 0.1425, 0.507, 0.7835], ["Ga", 0.8937, 0.1247, 0.7388], ["Al", 0.2359, 0.3774, 0.8805], ["Ga", 0.586, 0.678, 0.6036], ["O", 0.9552, 0.5412, 0.9001], ["Al", 0.3638, 0.7653, 0.8365], ["Ga", 0.3497, 0.9163, 0.9269], ["O", 0.7558, 0.4775, 0.7711], ["O", 0.9031, 0.3548, 0.4581], ["Al", 0.6548, 0.5693, 0.8996], ["Ga", 0.3008, 0.2127, 0.6396], ["O", 0.1216, 0.761, 0.4945], ["O", 0.23, 0.0039, 0.9418], ["N", 0.1661, 0.1182, 0.4656], ["Ga", 0.312, 0.2389, 0.7355], ["Ga", 0.4246, 0.8821, 0.6261], ["O", 0.3974, 0.5121, 0.5631], ["Al", 0.8683, 0.4137, 0.912], ["N", 0.8286, 0.7468, 0.7244], ["N", 0.0841, 0.8853, 0.6552], ["N", 0.1632, 0.2908, 0.7375], ["N", 0.374, 0.2914, 0.6835], ["Ga", 0.094, 0.8377, 0.8379], ["Ga", 0.0866, 0.226, 0.6927], ["O", 0.7634, 0.523, 0.5268], ["N", 0.3997, 0.265, 0.9616], ["O", 0.2203, 0.23, 0.9001], ["O", 0.3511, 0.0854, 0.7441], ["N", 0.5968, 0.7315, 0.5468], ["O", 0.8048, 0.4017, 0.8591], ["Al", 0.4805, 0.7325, 0.9062], ["O", 0.9907, 0.628, 0.6561], ["N", 0.1783, 0.9465, 0.7501], ["O", 0.1754, 0.3362, 0.5165], ["O", 0.5126, 0.5194, 0.4913], ["O", 0.4052, 0.1288, 0.6077], ["O", 0.3548, 0.1411, 0.5246], ["O", 0.1757, 0.4894, 0.6764], ["O", 0.7755, 0.2729, 0.5151], ["O", 0.4155, 0.9192, 0.6829], ["Ga", 0.1312, 0.1087, 0.9182], ["Al", 0.0574, 0.9945, 0.7854], ["O", 0.5917, 0.3342, 0.7244], ["Ga", 0.8876, 0.3763, 0.6999], ["Ga", 0.6055, 0.0621, 0.9249], ["Ga", 0.7096, 0.8135, 0.9296], ["O", 0.175, 0.0979, 0.5616], ["Al", 0.714, 0.8587, 0.6237], ["O", 0.5725, 0.345, 0.635], ["Al", 0.5282, 0.2804, 0.6799], ["Ga", 0.6771, 0.9711, 0.7836], ["N", 0.5169, 0.797, 0.8556], ["N", 0.8648, 0.7672, 0.5051], ["O", 0.6175, 0.0311, 0.8314], ["Al", 0.4863, 0.4338, 0.5965], ["Al", 0.3786, 0.4849, 0.5117], ["Ga", 0.8854, 0.1393, 0.9046], ["N", 0.2127, 0.4355, 0.9383], ["O", 0.8564, 0.1676, 0.958], ["Ga", 0.422, 0.6048, 0.762], ["O", 0.6164, 0.8514, 0.7125], ["O", 0.3791, 0.8736, 0.9802], ["Ga", 0.5938, 0.0367, 0.536], ["O", 0.7345, 0.4808, 0.9315], ["N", 0.7487, 0.968, 0.9292], ["O", 0.392, 0.4979, 0.636], ["O", 0.2265, 0.2959, 0.6018], ["O", 0.1045, 0.6421, 0.9651], ["O", 0.9088, 0.8014, 0.958], ["N", 0.4551, 0.7253, 0.635], ["O", 0.5812, 0.0864, 0.7547], ["N", 0.4027, 0.9386, 0.4693], ["N", 0.5724, 0.7626, 0.9495], ["O", 0.6575, 0.6415, 0.4597], ["O", 0.3696, 0.7458, 0.7389], ["Ga", 0.8701, 0.6183, 0.6927], ["Ga", 0.4823, 0.8385, 0.5156], ["Ga", 0.9599, 0.9927, 0.6531], ["Ga", 0.907, 0.3621, 0.5165], ["O", 0.3812, 0.3523, 0.4843], ["O", 0.6133, 0.5226, 0.5966], ["N", 0.6612, 0.1224, 0.5799], ["O", 0.3807, 0.7302, 0.4955], ["Ga", 0.7066, 0.4409, 0.6319], ["O", 0.538, 0.3264, 0.5544], ["Al", 0.215, 0.5868, 0.8217], ["O", 0.1769, 0.5214, 0.8676], ["Ga", 0.6875, 0.2751, 0.5615], ["Ga", 0.1534, 0.5399, 0.7293], ["N", 0.9956, 0.3385, 0.6555], ["N", 0.9711, 0.3577, 0.7976], ["Ga", 0.1284, 0.4791, 0.5343], ["Ga", 0.6491, 0.7269, 0.8392], ["N", 0.6285, 0.9228, 0.4974], ["O", 0.5677, 0.1403, 0.4898], ["O", 0.2887, 0.9343, 0.6036], ["O", 0.8136, 0.1587, 0.8531], ["Ga", 0.6689, 0.7258, 0.7464], ["Ga", 0.6591, 0.482, 0.7259], ["Ga", 0.9408, 0.904, 0.9186], ["Ga", 0.1472, 0.9925, 0.6965], ["N", 0.6179, 0.5493, 0.8422], ["Ga", 0.6959, 0.4289, 0.821], ["N", 0.7466, 0.702, 0.8871], ["O", 0.3229, 0.5164, 0.7313], ["O", 0.469, 0.9915, 0.9014], ["Ga", 0.8972, 0.6644, 0.8711], ["Ga", 0.47, 0.2804, 0.9117], ["O", 0.6433, 0.276, 0.8094], ["O", 0.3342, 0.7821, 0.8956], ["O", 0.5944, 0.1101, 0.9791], ["O", 0.9614, 0.5091, 0.7272], ["Ga", 0.7261, 0.8271, 0.5293], ["Al", 0.6655, 0.171, 0.849], ["Ga", 0.793, 0.0451, 0.6001], ["N", 0.3996, 0.3663, 0.8691], ["O", 0.7748, 0.9013, 0.5758], ["Al", 0.3296, 0.0493, 0.5691], ["O", 0.4218, 0.2832, 0.776], ["O", 0.9943, 0.7906, 0.8782], ["N", 0.0036, 0.0341, 0.8989], ["N", 0.8002, 0.9551, 0.6544], ["O", 0.2612, 0.7286, 0.5729], ["Al", 0.8723, 0.7707, 0.7812], ["O", 0.5775, 0.933, 0.6222], ["O", 0.1582, 0.985, 0.8263], ["N", 0.993, 0.5042, 0.5037], ["O", 0.9796, 0.8659, 0.7952]]}, "structure_after_r2scan": {"lattice_angstrom": [[11.771, 0.0, 0.0], [0.0, 11.771, 0.0], [0.0, 0.0, 32.89]], "sites_fractional": [["Al", 0.0321, 0.031, 0.4563], ["In", 0.2051, 0.2837, 0.4622], ["Al", 0.9745, 0.4732, 0.4491], ["In", 0.305, 0.8006, 0.4381], ["Al", 0.5279, 0.0028, 0.4557], ["In", 0.7466, 0.2533, 0.4497], ["Al", 0.5454, 0.5433, 0.4426], ["In", 0.765, 0.7558, 0.4402], ["As", 0.1133, 0.387, 0.4028], ["As", 0.4007, 0.137, 0.4083], ["As", 0.1175, 0.8828, 0.4062], ["As", 0.4003, 0.6344, 0.4], ["As", 0.6152, 0.3782, 0.4041], ["As", 0.8878, 0.1213, 0.4089], ["As", 0.6228, 0.8834, 0.4019], ["As", 0.9025, 0.6245, 0.403], ["Al", 0.9995, 0.2496, 0.36], ["In", 0.26, 0.0136, 0.3612], ["Al", 0.0114, 0.7566, 0.3584], ["In", 0.2566, 0.507, 0.3579], ["Al", 0.4995, 0.2524, 0.3588], ["In", 0.7575, 0.0064, 0.3575], ["Al", 0.5098, 0.7582, 0.3554], ["In", 0.7556, 0.5031, 0.3584], ["As", 0.1142, 0.125, 0.3132], ["As", 0.3858, 0.375, 0.3132], ["As", 0.1142, 0.625, 0.3132], ["As", 0.3858, 0.875, 0.3132], ["As", 0.6142, 0.125, 0.3132], ["As", 0.8858, 0.375, 0.3132], ["As", 0.6142, 0.625, 0.3132], ["As", 0.8858, 0.875, 0.3132], ["Al", 0.0, 0.0, 0.2684], ["In", 0.25, 0.25, 0.2684], ["Al", 0.0, 0.5, 0.2684], ["In", 0.25, 0.75, 0.2684], ["Al", 0.5, 0.0, 0.2684], ["In", 0.75, 0.25, 0.2684], ["Al", 0.5, 0.5, 0.2684], ["In", 0.75, 0.75, 0.2684], ["As", 0.1142, 0.375, 0.2237], ["As", 0.3858, 0.125, 0.2237], ["As", 0.1142, 0.875, 0.2237], ["As", 0.3858, 0.625, 0.2237], ["As", 0.6142, 0.375, 0.2237], ["As", 0.8858, 0.125, 0.2237], ["As", 0.6142, 0.875, 0.2237], ["As", 0.8858, 0.625, 0.2237], ["Al", 0.0, 0.25, 0.1789], ["In", 0.25, 0.0, 0.1789], ["Al", 0.0, 0.75, 0.1789], ["In", 0.25, 0.5, 0.1789], ["Al", 0.5, 0.25, 0.1789], ["In", 0.75, 0.0, 0.1789], ["Al", 0.5, 0.75, 0.1789], ["In", 0.75, 0.5, 0.1789], ["As", 0.1142, 0.125, 0.1342], ["As", 0.3858, 0.375, 0.1342], ["As", 0.1142, 0.625, 0.1342], ["As", 0.3858, 0.875, 0.1342], ["As", 0.6142, 0.125, 0.1342], ["As", 0.8858, 0.375, 0.1342], ["As", 0.6142, 0.625, 0.1342], ["As", 0.8858, 0.875, 0.1342], ["Al", 0.9981, 0.9989, 0.0891], ["In", 0.2373, 0.264, 0.0894], ["Al", 0.9995, 0.4999, 0.0882], ["In", 0.2506, 0.7467, 0.0873], ["Al", 0.5023, 0.997, 0.0907], ["In", 0.7475, 0.2509, 0.0886], ["Al", 0.4986, 0.4988, 0.086], ["In", 0.7479, 0.7507, 0.0873], ["As", 0.1009, 0.3761, 0.0415], ["As", 0.3707, 0.1176, 0.0525], ["As", 0.0935, 0.858, 0.0431], ["As", 0.3884, 0.6289, 0.0383], ["As", 0.6013, 0.3591, 0.0398], ["As", 0.8912, 0.1303, 0.0462], ["As", 0.6202, 0.8863, 0.0438], ["As", 0.8769, 0.616, 0.0414], ["Al", 0.951, 0.244, 0.9834], ["In", 0.2427, 0.9856, 0.0094], ["Al", 0.994, 0.7242, 0.9917], ["In", 0.2238, 0.5199, 0.9978], ["Al", 0.4849, 0.2043, 0.0], ["In", 0.749, 0.0283, 0.996], ["Al", 0.4849, 0.7895, 0.9985], ["In", 0.7601, 0.4651, 0.9982], ["N", 0.1838, 0.7355, 0.8163], ["Al", 0.7417, 0.8853, 0.7058], ["N", 0.3547, 0.5953, 0.8188], ["O", 0.3628, 0.8915, 0.811], ["Ga", 0.4437, 0.2455, 0.5132], ["O", 0.0903, 0.1926, 0.9692], ["N", 0.9195, 0.0893, 0.6034], ["Al", 0.0995, 0.3416, 0.7887], ["Ga", 0.3415, 0.2446, 0.83], ["Ga", 0.8948, 0.4906, 0.7855], ["Ga", 0.0159, 0.0254, 0.5616], ["O", 0.1812, 0.1164, 0.6717], ["Ga", 0.4421, 0.5033, 0.8553], ["Al", 0.1266, 0.2511, 0.5644], ["O", 0.7686, 0.984, 0.7459], ["Al", 0.0716, 0.7239, 0.6733], ["Al", 0.152, 0.8249, 0.6067], ["O", 0.1945, 0.3092, 0.8284], ["Ga", 0.3001, 0.6229, 0.6113], ["Ga", 0.2209, 0.7009, 0.5187], ["O", 0.0399, 0.8684, 0.5695], ["O", 0.882, 0.6351, 0.8122], ["Ga", 0.5286, 0.0845, 0.6236], ["Ga", 0.4533, 0.0237, 0.7161], ["O", 0.1057, 0.6903, 0.7249], ["Al", 0.2703, 0.0026, 0.7943], ["O", 0.1046, 0.519, 0.5904], ["N", 0.7482, 0.4786, 0.6838], ["N", 0.6923, 0.7984, 0.7953], ["O", 0.9529, 0.1034, 0.7862], ["O", 0.6838, 0.7133, 0.6359], ["Al", 0.9882, 0.8345, 0.5183], ["O", 0.4322, 0.9543, 0.557], ["O", 0.1904, 0.707, 0.6425], ["O", 0.3544, 0.0892, 0.831], ["N", 0.5781, 0.1914, 0.897], ["Ga", 0.909, 0.255, 0.612], ["O", 0.9765, 0.9829, 0.5056], ["O", 0.9378, 0.2844, 0.8962], ["O", 0.2253, 0.5471, 0.5052], ["Ga", 0.0474, 0.4702, 0.6383], ["N", 0.9794, 0.0769, 0.699], ["O", 0.8024, 0.2456, 0.7242], ["N", 0.5419, 0.6013, 0.7338], ["Ga", 0.2258, 0.2789, 0.9574], ["Al", 0.5425, 0.2267, 0.7681], ["O", 0.7633, 0.328, 0.6032], ["Ga", 0.0868, 0.5341, 0.9222], ["Ga", 0.3042, 0.4372, 0.6832], ["O", 0.4799, 0.5731, 0.9072], ["Ga", 0.8697, 0.6158, 0.516], ["Ga", 0.4459, 0.7604, 0.6942], ["O", 0.9737, 0.2941, 0.5621], ["Ga", 0.1993, 0.7834, 0.7589], ["Al", 0.4611, 0.9579, 0.8487], ["O", 0.5257, 0.1255, 0.6774], ["O", 0.8964, 0.38, 0.9676], ["Ga", 0.6191, 0.5905, 0.5195], ["Ga", 0.2936, 0.0571, 0.4747], ["Ga", 0.8873, 0.28, 0.8418], ["O", 0.1214, 0.4999, 0.7851], ["Ga", 0.871, 0.1148, 0.7399], ["Al", 0.2174, 0.3698, 0.8819], ["Ga", 0.5617, 0.6736, 0.6039], ["O", 0.9377, 0.5363, 0.9021], ["Al", 0.3438, 0.7574, 0.8378], ["Ga", 0.3346, 0.9098, 0.9292], ["O", 0.7355, 0.4676, 0.7731], ["O", 0.8854, 0.3596, 0.462], ["Al", 0.6356, 0.5596, 0.9014], ["Ga", 0.2776, 0.2053, 0.6422], ["O", 0.095, 0.7581, 0.4961], ["O", 0.2171, 0.0007, 0.9441], ["N", 0.1524, 0.1154, 0.4677], ["Ga", 0.2901, 0.2308, 0.7372], ["Ga", 0.3996, 0.8757, 0.6249], ["O", 0.3798, 0.5161, 0.5644], ["Al", 0.8516, 0.4084, 0.9138], ["N", 0.8041, 0.7382, 0.7257], ["N", 0.0597, 0.8767, 0.6566], ["N", 0.1405, 0.2804, 0.7396], ["N", 0.3511, 0.2847, 0.6858], ["Ga", 0.0719, 0.8298, 0.8392], ["Ga", 0.0645, 0.2168, 0.6944], ["O", 0.7573, 0.518, 0.5316], ["N", 0.3844, 0.258, 0.9632], ["O", 0.2036, 0.2232, 0.9017], ["O", 0.3296, 0.0768, 0.7464], ["N", 0.58, 0.725, 0.5478], ["O", 0.7841, 0.3944, 0.8613], ["Al", 0.4593, 0.7228, 0.9077], ["O", 0.969, 0.6176, 0.6575], ["N", 0.1575, 0.9374, 0.7513], ["O", 0.157, 0.3345, 0.5227], ["O", 0.5021, 0.5126, 0.4932], ["O", 0.3803, 0.1251, 0.6091], ["O", 0.337, 0.1353, 0.5254], ["O", 0.1525, 0.4794, 0.6789], ["O", 0.7529, 0.2738, 0.5178], ["O", 0.3894, 0.9132, 0.683], ["Ga", 0.1153, 0.1011, 0.9199], ["Al", 0.0358, 0.9849, 0.786], ["O", 0.5702, 0.3241, 0.7265], ["Ga", 0.8656, 0.369, 0.7018], ["Ga", 0.5913, 0.0555, 0.9265], ["Ga", 0.6855, 0.8068, 0.9292], ["O", 0.1521, 0.1002, 0.5646], ["Al", 0.689, 0.8537, 0.6249], ["O", 0.5477, 0.3441, 0.638], ["Al", 0.5051, 0.2743, 0.6817], ["Ga", 0.6541, 0.9603, 0.7848], ["N", 0.4966, 0.7881, 0.8574], ["N", 0.8445, 0.7679, 0.5069], ["O", 0.5983, 0.022, 0.833], ["Al", 0.4646, 0.431, 0.5981], ["Al", 0.3636, 0.4894, 0.5124], ["Ga", 0.871, 0.1353, 0.9059], ["N", 0.1969, 0.429, 0.9395], ["O", 0.8391, 0.1619, 0.9594], ["Ga", 0.4003, 0.5968, 0.7629], ["O", 0.5908, 0.8427, 0.714], ["O", 0.3663, 0.8719, 0.9831], ["Ga", 0.5682, 0.0346, 0.5376], ["O", 0.7184, 0.4746, 0.9336], ["N", 0.7348, 0.9582, 0.9308], ["O", 0.3658, 0.4904, 0.6364], ["O", 0.1906, 0.2926, 0.6094], ["O", 0.0938, 0.6358, 0.9666], ["O", 0.9013, 0.801, 0.9613], ["N", 0.4286, 0.7189, 0.6345], ["O", 0.5574, 0.0756, 0.7563], ["N", 0.3902, 0.9336, 0.4705], ["N", 0.5517, 0.7555, 0.9508], ["O", 0.6539, 0.6303, 0.4631], ["O", 0.3488, 0.7381, 0.7396], ["Ga", 0.8487, 0.61, 0.6941], ["Ga", 0.4628, 0.8357, 0.5159], ["Ga", 0.9368, 0.9852, 0.6539], ["Ga", 0.8769, 0.3741, 0.52], ["O", 0.3598, 0.3529, 0.4874], ["O", 0.5923, 0.5182, 0.5984], ["N", 0.6373, 0.1169, 0.5822], ["O", 0.3623, 0.7243, 0.4971], ["Ga", 0.6828, 0.4362, 0.6342], ["O", 0.5133, 0.3218, 0.5577], ["Al", 0.1951, 0.579, 0.8229], ["O", 0.1587, 0.5136, 0.8689], ["Ga", 0.6632, 0.2688, 0.5634], ["Ga", 0.1307, 0.5327, 0.7309], ["N", 0.9719, 0.3304, 0.6581], ["N", 0.9503, 0.3513, 0.7993], ["Ga", 0.1121, 0.48, 0.5371], ["Ga", 0.6267, 0.7144, 0.8401], ["N", 0.6085, 0.9215, 0.5], ["O", 0.5487, 0.1387, 0.493], ["O", 0.2628, 0.9311, 0.6043], ["O", 0.7957, 0.1519, 0.855], ["Ga", 0.6447, 0.7171, 0.7469], ["Ga", 0.6382, 0.4715, 0.7282], ["Ga", 0.9158, 0.901, 0.9201], ["Ga", 0.1253, 0.9822, 0.6976], ["N", 0.5979, 0.5398, 0.8441], ["Ga", 0.6757, 0.4192, 0.8227], ["N", 0.7256, 0.6928, 0.8886], ["O", 0.3006, 0.5084, 0.7328], ["O", 0.4545, 0.9833, 0.9033], ["Ga", 0.8765, 0.6576, 0.8726], ["Ga", 0.4516, 0.2711, 0.9126], ["O", 0.6231, 0.266, 0.8108], ["O", 0.3146, 0.7757, 0.898], ["O", 0.582, 0.1034, 0.9806], ["O", 0.9397, 0.5025, 0.7293], ["Ga", 0.7051, 0.8244, 0.5303], ["Al", 0.6475, 0.162, 0.8503], ["Ga", 0.7694, 0.0394, 0.6012], ["N", 0.3809, 0.3576, 0.8702], ["O", 0.752, 0.8961, 0.5778], ["Al", 0.3059, 0.0463, 0.5695], ["O", 0.4012, 0.2745, 0.7776], ["O", 0.9702, 0.7857, 0.8793], ["N", 0.9867, 0.0282, 0.9013], ["N", 0.7766, 0.949, 0.656], ["O", 0.234, 0.7259, 0.5725], ["Al", 0.8487, 0.7624, 0.7823], ["O", 0.5533, 0.9278, 0.6248], ["O", 0.1367, 0.976, 0.827], ["N", 0.9784, 0.5067, 0.5068], ["O", 0.9578, 0.8562, 0.796]]}, "definitions": "The barrier for holes is the channel's valence edge less the insulator's, and that for electrons is the insulator's conduction edge less the channel's. By our own rule, the glass's valence edge passes over one filled level for every 20 anions, which in oxides usually puts it 0.2 to 0.7 eV under the highest, and with nitrogen can put it further. Its conduction edge passes over up to as many empty levels that are spread over fewer than ten atoms.", "run_times": ["r²SCAN and HSE06 on the channel's crystal in our DFT code (8 atoms): 322 s on 16 vCPUs (Intel Xeon).", "melt, quench and vibrations of the glass with PET-MAD, 6 runs (129 atoms): 3,050 to 4,004 s each on 4 vCPUs (AMD EPYC).", "r²SCAN relaxation of the glass in our DFT code, 6 runs (129 atoms): 147 to 541 s each on 16 vCPUs (AMD EPYC, Intel Xeon).", "levels of the glass in our DFT code, once with HSE06 and twice with dielectric-dependent PBE0, 6 runs (129 atoms): 323 to 1,130 s each on 16 vCPUs (AMD EPYC, Intel Xeon).", "melt and quench of the insulator on the channel with PET-MAD, 10 runs (276 atoms): 1,274 to 2,020 s each on 16 vCPUs (AMD EPYC).", "r²SCAN relaxation of the stack in our DFT code, 10 runs (276 atoms): 225 to 588 s each on 16 vCPUs (AMD EPYC, Intel Xeon)."]}